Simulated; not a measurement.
{"formula": "K2Se", "space_group": "Fm-3m", "property": "an insulator's quasiparticle gap, with spin–orbit coupling", "method": {"name": "G₀W₀ with spin–orbit coupling, starting from the crystal as relaxed in r²SCAN+rVV10", "program": "dft", "run_in": "G₀W₀ with spin–orbit coupling", "as_run": ["G₀W₀ from r²SCAN, by the DFT code, on the structure that r²SCAN+rVV10 relaxed in the DFT code, with the screening's full dependence on frequency and without phonons. Each band edge is then moved as spin–orbit coupling moves it in r²SCAN."], "by_quantity": ["band gap, least direct gap: G₀W₀ from r²SCAN, plus r²SCAN's shift by spin–orbit coupling"], "in_general": "One step of many-body perturbation theory corrects the band edges, usually r²SCAN's. With elements beyond Ni, each then moves as spin–orbit coupling moves it in r²SCAN. Excitons and phonons are left out. On 23 heavy-atom crystals it missed measured gaps by 0.2 eV on average and 0.9 at worst, mostly too wide. Beyond those, CsF's was 0.8 too narrow. Copper's filled d levels make gaps about 1 eV too narrow, probably partly because our basis is incomplete. The DFT code calculates the quasiparticle levels, and r²SCAN's with and without the coupling. Our own scripts extrapolate the first in plane waves and k-points, interpolate them onto the crystal's denser bands, and add the coupling's effect.", "caveats": ["No parameter was fitted to measurement, but r²SCAN is G₀W₀'s usual start here because it came nearest to measured gaps in tests, which may have included this crystal."]}, "notes": ["G₀W₀ from r²SCAN, by the DFT code, on the structure that r²SCAN+rVV10 relaxed in the DFT code, with the screening's full dependence on frequency and without phonons. Each band edge is then moved as spin–orbit coupling moves it in r²SCAN."], "structure": {"cell": {"a": 7.628}, "sites": [["K", "8c", 0.25, 0.25, 0.25], ["Se", "4a", 0, 0, 0]], "relaxed_in": "r²SCAN+rVV10", "starting_structure": "a measured one from the Crystallography Open Database"}, "values": {"band_gap_by_G₀W₀_plus_r²SCAN's_shift_by_spin–orbit_coupling_in_eV": 4.0, "least_direct_gap_by_G₀W₀_plus_r²SCAN's_shift_by_spin–orbit_coupling_in_eV": 4.09, "excess_of_the_least_direct_gap_over_the_band_gap_by_G₀W₀_plus_r²SCAN's_shift_by_spin–orbit_coupling_in_eV": 0.09}, "notes_on_the_results": {"notes": ["Band gap in G₀W₀, with spin–orbit coupling: 4.00 eV, indirect, from L to Γ. The least direct gap is 4.09 eV, at Γ. Without the coupling the band gap is 4.10 eV. The steps and the error that follow are of that gap.", "In r²SCAN without rVV10, G₀W₀'s two edge states lie 2.59 eV apart. With bare exact exchange in place of r²SCAN's exchange and correlation they would lie 8.4 eV apart, so screening takes back 4.3 eV. The quasiparticles' weights Z are 0.77 at the top and 0.83 at the bottom.", "Convergence: 64 k-points, with the screening and the empty bands cut off at 100 eV, give an unconverged 3.90 eV. Extrapolating the mesh, from 27 and 64 points, changes that by 0.00 eV. Extrapolating the basis, by runs with harder PAW files and cutoffs of up to 400 eV on a coarser mesh, and by a remainder that is fitted to higher cutoffs in small cells, changes it by +0.20 eV. The numerical error is about ±0.05 eV, mostly from the basis."], "on_the_method": {"caveats": ["The numerical error is about ±0.05 eV, mostly from the basis."], "uncertainty_of_the_calculation": {"band gap": "0.05 eV"}}}, "run_times": {"this_calculation": ["G₀W₀@r²SCAN quasiparticle energies with their ground state, 6 runs (3 atoms): from 5 s (4 k-points, 269 bands, 100 eV screening cutoff) to 6.8 min (4 k-points, 2,033 bands, 400 eV screening cutoff) on 4 vCPUs, summing to 9.7 min.", "r²SCAN+rVV10 single point with band energies (3 atoms, 5×5×5 k-mesh, bands at 3 k-points): 3 s on 4 vCPUs (Intel Xeon).", "r²SCAN single point, 2 runs (3 atoms): 1 s (7×7×7 k-mesh) and 2 s (5×5×5 k-mesh) on 4 vCPUs.", "r²SCAN single point with band energies, 2 runs (3 atoms, 5×5×5 k-mesh): 1 s (bands at 12 k-points) and 2 s (bands at 30 k-points) on 4 vCPUs.", "r²SCAN+SOC single point with band energies (3 atoms, 5×5×5 k-mesh, with a search for the band edges over many further k-points): 11 s on 4 vCPUs (AMD EPYC).", "Together these used 40 vCPU-minutes."]}}